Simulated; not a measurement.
{"formula": "PbCdOCl2", "space_group": "P2_1/c", "property": "Seebeck coefficient against doping and temperature", "of": {"carriers": "electrons"}, "method": {"name": "Boltzmann equation at a constant relaxation time, on r²SCAN's bands with spin–orbit coupling", "program": "The DFT code and BoltzTraP2 26.3.1", "known_error": "In our only tests with gaps over 1 eV in r²SCAN, on three oxides and TiCoSb, whose gaps reach 2.2 eV, it fell short of all 14 measured coefficients, typically by a third. Our checks add no k-points between the lines that a note describes, so a value can occasionally be off by several times what they show, above all where many bands cross near an edge, as in a supercell."}, "notes": ["Each mass is that of one parabolic band with as many electrons and the same conductivity or Seebeck coefficient.", "The values without an axis are for grains of all orientations side by side. In so low a symmetry the axes are the conductivity's principal ones, which are found anew at each doping and temperature.", "While one sign of carrier conducts, the coefficient depends on how the relaxation time changes with energy, and not on its length. The second set of values has scattering in proportion to the density of states, which in doped crystals missed measurements by more, nearly always falling short, and sometimes had the wrong sign.", "The highest power factor is sought among the dopings of 10¹⁷ to 10²¹ per cm³ that give the coefficient the carriers' own sign, and leave the Fermi level within 0.5 eV of the gap.", "Doping only moves the Fermi level in the static crystal's bands, which is crude at 10²¹ per cm³. Phonon drag and polarons are left out, and whether the crystal can be so doped or so heated isn't calculated.", "The remaining notes are on the crystal's structure and ground state.", "The gap in r²SCAN is typically 20 to 30% too narrow, by our tests.", "With spin–orbit coupling a gap in r²SCAN is usually too narrow, so it needn't be nearer the real one than the gap without."], "values": {"net_doping_per_cm3": [1e+18, 1e+19, 1e+20, 1e+21], "seebeck_coefficient_microvolt_per_K": {"300 K": [-580, -384, -207, -77], "600 K": [-693, -495, -301, -122], "900 K": [-737, -539, -341, -149]}, "seebeck_coefficient_with_scattering_by_density_of_states_microvolt_per_K": {"300 K": [-494, -297, -112, -44], "600 K": [-611, -414, -222, -83], "900 K": [-679, -481, -286, -118]}, "seebeck_coefficient_by_axis_microvolt_per_K": {"best conducting": {"300 K": [-592, -396, -219, -92], "600 K": [-710, -512, -317, -136], "900 K": [-749, -551, -353, -157]}, "second": {"300 K": [-541, -344, -229, -52], "600 K": [-682, -484, -286, -86], "900 K": [-715, -517, -319, -121]}, "third": {"300 K": [-608, -411, -165, -77], "600 K": [-671, -473, -282, -129], "900 K": [-732, -534, -338, -156]}}, "conductivity_over_relaxation_time_1e18_per_ohm_m_s": {"300 K": [0.017, 0.17, 1.5, 10], "600 K": [0.012, 0.11, 1.1, 8.9], "900 K": [0.0092, 0.091, 0.9, 7.7]}, "conductivity_over_relaxation_time_by_axis_1e18_per_ohm_m_s": {"best conducting": {"300 K": [0.023, 0.22, 2.1, 16], "600 K": [0.017, 0.17, 1.7, 15], "900 K": [0.015, 0.15, 1.5, 13]}, "second": {"300 K": [0.016, 0.15, 1.2, 9.4], "600 K": [0.0093, 0.092, 0.9, 6.6], "900 K": [0.0068, 0.067, 0.66, 5.1]}, "third": {"300 K": [0.013, 0.13, 1.2, 5.4], "600 K": [0.008, 0.08, 0.74, 5.3], "900 K": [0.006, 0.06, 0.58, 4.8]}}, "fermi_level_above_the_conduction_band_bottom_eV": {"300 K": [-0.11, -0.05, 0.02, 0.12], "600 K": [-0.29, -0.17, -0.05, 0.1], "900 K": [-0.5, -0.32, -0.14, 0.07]}, "conductivity_mass_in_electron_masses": {"300 K": [1.7, 1.7, 1.9, 2.7], "600 K": [2.4, 2.5, 2.5, 3.1], "900 K": [3.1, 3.1, 3.1, 3.7]}, "seebeck_mass_in_electron_masses": {"300 K": [2.0, 2.0, 2.2, 2.7], "600 K": [2.4, 2.4, 2.4, 2.3], "900 K": [2.2, 2.2, 2.2, 2.0]}, "highest_power_factor_over_relaxation_time_1e10_W_per_m_K2_s": {"300 K": 8.1, "600 K": 15, "900 K": 18}, "doping_at_that_power_factor_per_cm3": {"300 K": 4e+20, "600 K": 5e+20, "900 K": 7e+20}, "seebeck_coefficient_at_that_power_factor_microvolt_per_K": {"300 K": -130, "600 K": -171, "900 K": -184}, "gap_of_these_bands_eV": 3.6}, "structure": {"cell": {"a": 6.37, "b": 12.135, "c": 5.972, "beta": 95.63}, "sites": [["Pb", "4e", 0.1719, 0.1444, 0.3228], ["Cd", "4e", 0.4676, 0.6514, 0.6263], ["O", "4e", 0.3518, 0.2456, 0.5933], ["Cl", "4e", 0.0892, 0.6565, 0.7091], ["Cl", "4e", 0.3792, 0.5389, 0.2353]], "relaxed_in": "r²SCAN", "starting_structure": "a calculated one from the Open Quantum Materials Database"}, "ground_state": {"method": "r²SCAN", "program": "dft", "energy_above_hull_meV_per_atom": 1, "magnetic_order": "none"}, "notes_on_the_results": {"notes": ["The bands have a gap of 3.60 eV, against a gap of 3.78 eV without spin–orbit coupling.", "The sums count the calculated bands' states within 1.2 eV of the band edges, with BoltzTraP2's limit on the Fermi function's argument (fd._FD_XMAX) set to 60. For the second set, our script finds the mean squared velocity at each energy in bins of 0.005 meV, on up to eight randomly shifted k-meshes.", "BoltzTraP2 interpolated the bands from 522 k-points that symmetry leaves distinct, and misses further points near the edges by about 1 meV. The crystal's lattice planes lie up to 12.1 Å apart, so each k-point near a band edge was put on a line of 16 across the zone, at right angles to those planes. As a check, the sums were repeated with lines of half as many, and with a Fourier series that is smoother from one line to the next, each time with other random shifts. That changes the given tables of Seebeck coefficients and conductivities by 3% or less, with a coefficient's size taken as at least 86 μV/K and at most 500."]}, "run_times": {"this_property": ["r²SCAN+SOC single point with band energies, 3 runs (20 atoms, 24 k-points): from 26 s (bands at 10 k-points) to 74 s (bands at 82 k-points) on 16 vCPUs (Intel Xeon), summing to 2.4 min.", "r²SCAN+SOC single point with band energies, 3 runs (20 atoms, 24 k-points): from 3.9 min (bands at 144 k-points) to 5.4 min (bands at 143 k-points) on 16 vCPUs (Intel Xeon), summing to 14 min.", "BoltzTraP2, band interpolation and Boltzmann transport, 3 runs (20 atoms, 18 bands): from 21 s (288 irreducible k-points) to 35 s (522 irreducible k-points) on 4 vCPUs (AMD EPYC), summing to 84 s.", "Together these used 4.4 vCPU-hours."]}}